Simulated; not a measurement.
{"formula": "La6CoGe2S14", "space_group": "P3", "property": "band gap", "method": {"name": "HSE06, without phonons or spin–orbit coupling", "program": "dft", "known_error": "In our tests on 44 magnetic insulators of 3d metals, HSE06 missed the measured gap, mostly an edge of absorption, by 0.7 eV on average, and was usually too wide."}, "notes": ["The least direct gap is taken within one spin.", "HSE06's band edges were sought on its k-mesh, at points where the ground state's bands lie at or near their edges, and where its own levels pointed to a narrower gap. So a place that symmetry doesn't fix is usually taken from those bands, and is only rough.", "HSE06 can open a false gap in a magnetic chalcogenide, pnictide or intermetallic compound of V, Cr, Fe, Co or Ni that is really a metal, or make a real gap far too wide: in one of our tests three times the measured one.", "Excitations within a partly filled d shell can absorb light far below this gap.", "Coordinates of k are in the reciprocal axes of the conventional cell.", "The remaining notes are on the crystal's structure and ground state.", "r²SCAN can choose the wrong magnetic order, or give one to a crystal that really has none."], "caution": "The crystal's structure or ground state is in some doubt; see the notes after the results.", "structure": {"cell": {"a": 10.347, "c": 5.85}, "sites": [["La", "3d", 0.1266, 0.3549, 0], ["La", "3d", 0.3555, 0.2302, 0.4986], ["Co", "1a", 0, 0, 0.7328], ["Ge", "1b", "1/3", "2/3", 0.5854], ["Ge", "1c", "2/3", "1/3", 0.0792], ["S", "1b", "1/3", "2/3", 0.2129], ["S", "1c", "2/3", "1/3", 0.7071], ["S", "3d", 0.0836, 0.2401, 0.4997], ["S", "3d", 0.1073, 0.5849, 0.7324], ["S", "3d", 0.2396, 0.1533, 0.9664], ["S", "3d", 0.5206, 0.1076, 0.2272]], "relaxed_in": "r²SCAN", "starting_structure": "a guess, made by putting other elements into another crystal's structure, and relaxing or resizing it with learned potentials"}, "values": {"band_gap_eV": 2.8, "gap_type": "indirect", "valence_top_at": "M", "conduction_bottom_at": "near k = (0.29, 0.29, 0.01)", "least_direct_gap_eV": 2.85, "least_direct_gap_at": "M"}, "ground_state": {"method": "r²SCAN", "program": "dft", "energy_above_hull_meV_per_atom": 0, "band_gap_eV": 1.34, "magnetic_order": "ferromagnetic", "kind_of_order_is_decided_in_this_method": false}, "notes_on_the_results": {"notes": ["At their nearest, the two edges' k-points lie 0.18 Å⁻¹ apart.", "Both edges belong to the majority spin.", "The remaining notes are on the crystal's structure and ground state.", "The magnetic order is undecided, since the lowest states are too close to rank with confidence."]}, "run_times": {"this_property": ["HSE06 single point with band energies (23 atoms, 16 k-points, bands at 1 k-point, spin-polarised): 2.4 min on 16 vCPUs (AMD EPYC)."]}}